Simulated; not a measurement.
{"formula": "Cr2MnRu", "space_group": "P4mm", "property": "magnetocrystalline anisotropy and orbital moments", "method": {"name": "r²SCAN with spin–orbit coupling, in the projected form, by second variation, summed by tetrahedra", "program": "dft", "known_error": "On 20 ferromagnetic metals in our tests, given their measured structures and orders, it had the measured easy direction for 16 and the anisotropy constant within a factor of two for 10, but another order can reverse its sign. r²SCAN has no unique form for spins that can tilt. On 60 random magnets with small cells, in the DFT code but with smearing, older PAW data and coarser k-meshes, the spin–orbit part in its multicollinear form, which we trust less, differed from the projected form's by a median of 21%, and had the other sign for 6. In the projected form, second variation came within 10% of self-consistent runs for 56 of the 58 of those that had both."}, "notes": ["The anisotropy field is 2K/M, the magnetic hardness is √(K/μ₀M²), and the bound on the energy product is for a coercivity as large as that field.", "The anisotropy is for 0 K, and includes the dipolar energy. We haven't tested the orbital moments against measurements.", "The remaining notes are on the crystal's structure and ground state.", "r²SCAN puts the magnetic metals Cr, Fe and Co too low in energy beside many of their compounds, so one that has been made can seem unstable, most of all where that element is among its competing phases.", "r²SCAN can give a metal moments that are too large, or that the real one lacks, and can choose the wrong order.", "r²SCAN's large moments on Cr made several metals' volumes over 5% too large in our tests."], "structure": {"cell": {"a": 2.992, "c": 6.006}, "sites": [["Cr", "1a", 0, 0, 0], ["Cr", "1b", 0.5, 0.5, 0.249], ["Mn", "1a", 0, 0, 0.497], ["Ru", "1b", 0.5, 0.5, 0.7573]], "relaxed_in": "r²SCAN", "starting_structure": "a calculated one from the Alexandria database"}, "values": {"anisotropy_constant_MJ_per_m3": 1.7, "anisotropy_energy_meV_per_magnetic_atom": 0.19, "easy_axis": "c", "direction_is_clear_of_the_k_point_error": true, "anisotropy_field_T": 6.5, "magnetic_hardness_parameter": 2.21, "bound_on_the_energy_product_kJ_per_m3": 87, "spin_magnetisation_T": 0.66, "orbital_moments_μB": {"spins along c": {"Cr1": 0.001, "Cr2": -0.015, "Mn": 0.015, "Ru": 0.077}, "spins along a": {"Cr1": 0.005, "Cr2": -0.005, "Mn": 0.014, "Ru": 0.049}}}, "ground_state": {"method": "r²SCAN", "program": "dft", "energy_above_hull_meV_per_atom": 83, "magnetic_order": "ferrimagnetic"}, "notes_on_the_results": {"notes": ["In the calculated order, spins are opposed in all of the Cr2–Mn pairs at 2.59 Å and in all of the Cr1–Cr2 pairs at 2.59 Å. An element's sites are numbered as they come in the structure. The real crystal's pattern can be another.", "Spin–orbit coupling is added to the collinear state by second variation. In r²SCAN the spin moments within atomic spheres are Cr1 2.36, Cr2 −2.74, Mn 3.63, Ru −0.12 μB. The magnetic atoms are taken to be those of Cr1, Cr2 and Mn.", "The easy axis is c. Spins at right angles to it, along a, cost 0.190 meV per magnetic atom more, so K = 1.70 MJ/m³, to within about 0.05 from the k-points and how they are summed.", "In meV per magnetic atom, the energy along a less that along c is made of +0.212 from spin–orbit coupling in second variation with smearing, +0.001 from removing the smearing and −0.022 from the dipolar fields between the atoms (without a sample's shape). Half the change in each element's spin–orbit energy is Cr +0.003, Mn +0.001, Ru +0.210. That splits what two elements cause together equally between them, and would add up to the first part if second order were exact.", "Orbital moments are means over a site's atoms, projected on orthogonalised (Löwdin) atomic orbitals, in second variation, and positive where parallel to the atom's spin.", "The dipolar part is summed over the spin density of the run without spin–orbit coupling. It leaves out each atom's field on itself, taking an atom to be all the points that lie nearest to it.", "In its projected form, r²SCAN sees the spin density only along the direction that is being tested, so a tilt of the spins away from that direction has no exchange field.", "The finest k-mesh has 8,112 points. The directions' energies are summed on it by tetrahedra, which have no smearing but converge more slowly with the k-mesh. The density, the spin and orbital moments and the elements' shares have a Gaussian smearing of 0.1 eV. The PAW data and the cutoff, of 528 eV, are the defaults of the DFT code."]}, "run_times": {"this_property": ["r²SCAN single point (4 atoms, 1,014 k-points, spin-polarised): 39 s on 4 vCPUs (Intel Xeon).", "NumPy and SciPy, dipolar sum over the spin density: 3 s on 4 vCPUs (Intel Xeon).", "r²SCAN single point with force-theorem magnetic anisotropy, continued from the converged state (4 atoms, 1,014 k-points, 8,112-point k-mesh for the non-self-consistent bands, spin-polarised): 4.8 min on 4 vCPUs (Intel Xeon).", "Together these used 22 vCPU-minutes."]}}